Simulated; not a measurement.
{"formula": "MgSiO3", "space_group": "C2/c", "property": "point defect", "of": {"defect": "Al on Mg's site", "site": ["Mg", "4e", 0, 0.0976, 0.25]}, "method": {"name": "r²SCAN supercell at one k-point, searched from several starting structures in PBEsol, corrected for its size, and set against HSE06's band edges", "program": "VASP 6.6.1, with our DFT code for the band edges and the permittivity, and pydefect 0.10.1 for the correction", "known_error": "Twenty donors' levels were 0.15 eV from measured ones on average, but the seven deeper than 0.1 eV were 0.4 off and the worst 1.4; formation energies were 0.5 eV off for Schottky and Frenkel pairs, nearly all in halides, and a like calculation of neutral oxygen vacancies was 0.8 eV off."}, "notes": ["Charges from +1 to −1 were calculated, in a supercell of 80 atoms whose images lie 10.1 Å apart. There, at one mean-value k-point, away from Γ, VASP relaxed twelve defect structures with PBEsol, and then, with r²SCAN, the best at each charge that the defect held. A relaxation stops, often at its first step in the second functional, once it is predicted to gain under 4 meV more in the first or 8 meV in the second, and that gain is counted. One that runs out of steps may have up to 50 meV left. The size correction (after Kumagai and Oba) uses a static permittivity of 6.0 to 7.0 by axis. Of two sites it is on the one that is lowest at a charge of +1, by 0.49 eV in PBEsol. Its other charges were started only there, and on another site its levels may differ.", "The remaining notes are on the crystal's structure and ground state.", "The gap in r²SCAN is typically 20 to 30% too narrow, by our tests."], "caution": "Some of these results are doubtful; see the notes after them.", "values": {"host_band_gap_eV": 6.58, "stable_charges": [1, -1], "transition_levels": [{"charges": "+1/-1", "above_valence_band_eV": 5.75, "below_conduction_band_eV": 0.83}], "formation_energy_with_fermi_level_at_valence_band_top_eV": {"+1": -3.65, "-1": 7.85}, "formation_energy_with_fermi_level_in_mid_gap_eV": -0.36, "growth_for_these_energies": {"favours_the_defect": "most", "chemical_potentials_from_elements_at_0_K_eV": {"Al": -1.52, "Mg": -1.71}, "in_equilibrium_with": ["elemental Si", "solid SiO₂ from the Materials Project", "solid Mg₂SiO₄ from the Materials Project", "solid Mg₂Al₄Si₅O₁₈ from the Materials Project"]}}, "structure": {"cell": {"a": 10.064, "b": 8.719, "c": 5.309, "beta": 112.5}, "sites": [["Mg", "4e", 0, 0.0976, 0.25], ["Mg", "4e", 0, 0.7378, 0.25], ["Si", "8f", 0.2081, 0.4097, 0.2039], ["O", "8f", 0.1183, 0.0931, 0.6647], ["O", "8f", 0.1222, 0.2521, 0.1579], ["O", "8f", 0.1513, 0.4709, 0.8827]], "relaxed_in": "r²SCAN", "starting_structure": "a calculated one from the Materials Project"}, "ground_state": {"method": "r²SCAN", "program": "our DFT code", "energy_above_hull_meV_per_atom": 7, "magnetic_order": "none"}, "notes_on_the_results": {"notes": ["Aligned by the mean electrostatic potential, HSE06's valence-band top lies 0.87 eV below r²SCAN's, and its conduction-band bottom 0.24 eV above r²SCAN's, whose gap is 5.47 eV with the supercell's settings. Unless it is said below, a deep level stays put while those edges move, so its depth changes by that edge's shift.", "The level (+1/−1) takes more than one electron at once (negative U), and there the charge 0 lies 0.69 eV higher by a hydrogen-like estimate.", "At a charge of +1, it has 6 O at 1.88 to 2.05 Å, where Mg had 6 O at 2.01 to 2.19 Å. At a charge of −1, it has 6 O at 1.89 to 2.05 Å, where Mg had 6 O at 2.01 to 2.19 Å, and one O atom has moved 1.5 Å off its site.", "At a charge of −1 the extra electrons spread widely from each of the search's usual starting structures that settled in PBEsol, whose conduction band lies too low. So four distorted starting structures were relaxed again at a k-point where that band lies 0.79 eV higher. The lowest structure that kept those electrons localised was relaxed in r²SCAN at the usual k-point, and kept them there too.", "O₂ is taken as no richer than at 1000 K and 1 bar, and all else is at 0 K. With the Fermi level less than 3.65 eV above the valence-band top its energy is below zero, so it would form until it had pushed the Fermi level back.", "Only the nearest neighbours are listed, so longer bonds may be left out. HSE06 often makes so wide a gap too narrow, by a few tenths of an eV or, in the widest, by over 2 eV, so levels may lie further from one edge or both than is given, and one just inside the true gap may be missed. The edges' error also passes into the formation energies of charged states, and of those with a shallow or localised carrier.", "The remaining notes are on the crystal's structure and ground state.", "The crystal lies 7 meV per atom above another structure of this formula, a measured one (COD 1548551) in space group P2_1/c."]}, "run_times": {"this_property": ["Our DFT code, r²SCAN single point (20 atoms, 45 k-points): 10 s on 4 vCPUs (AMD EPYC 7R43).", "Our DFT code, HSE06 single point with band energies (20 atoms, 30 k-points, bands at 1 k-point): 41 s on 16 vCPUs (AMD EPYC).", "Our DFT code, r²SCAN single point with band energies (20 atoms, 100 k-points, bands at 4 k-points): 12 s on 4 vCPUs (AMD EPYC).", "Our DFT code, r²SCAN DFPT Γ-point phonons, permittivity and Born charges with their ground state (20 atoms, 45 k-points, further k-points of its own for the field's response): 2.0 min on 4 vCPUs (Intel Xeon Platinum 8488C).", "pydefect, finite-size charge corrections, 13 runs: 2 to 3 s each on 4 vCPUs (AMD EPYC), summing to 30 s.", "Its runs, timed or not, include those on the perfect crystal, and any on an element, but not those behind its hull of competing phases."]}}